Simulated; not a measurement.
{"formula": "V8Os", "space_group": "I4/mmm", "property": "relaxed structure and formation energy", "method": {"name": "r²SCAN", "program": "dft", "known_error": "On alloys and other crystals with few anions or none in our tests, it missed measured formation enthalpies by 0.05 eV per atom and volumes by 1.5% on average. Its competing phases and elements may have used any of our builds. Put on one zero, their energies agreed within 0.13 meV per atom in nine of ten, but about one magnetic run in fifty ended in another state."}, "notes": ["A learned potential took the relaxation's first steps, and DFT finished it. No distortion of lower symmetry was looked for, except any that an order of spins or orbitals brings, so the crystal may be unstable against one.", "The values with spin–orbit coupling rest on a further run, with no atom moved. All the others leave it out.", "The hull is built from a list of measured and predicted phases of these elements, in the same method. Most of those were relaxed by a learned potential and then loosely by DFT, which in a few left the potential's cell as it was.", "In our tests the cohesive energies of 22 transition metals missed by 0.4 eV per atom on average, and a compound carries its elements' errors in proportion.", "The states at the Fermi level are averaged over about 0.1 eV.", "A label such as V1 counts that element's sites, in the structure's order.", "The formation energy is relative to bcc V and hcp Os.", "Our list of phases has no other structure of this formula, so none was compared."], "values": {"formation_energy_eV_per_atom": -0.193, "energy_above_hull_meV_per_atom": 13, "cohesive_energy_eV_per_atom": 5.25, "band_gap_eV": 0.0, "states_at_fermi_level_per_eV_per_atom": 1.23, "unenhanced_sommerfeld_coefficient_mJ_per_K2_per_mol_of_atoms": 2.91, "density_g_per_cm3": 8.32, "volume_Å3_per_atom": 13.26, "magnetic_order": "none", "list_of_orders": [{"order": "parallel spins (0.2 μB on V)", "energy_meV_per_magnetic_atom": -1.0}, {"order": "no moments", "energy_meV_per_magnetic_atom": 0}], "formation_energy_with_spin_orbit_eV_per_atom": -0.193, "band_gap_with_spin_orbit_eV": 0.0, "states_at_fermi_level_with_spin_orbit_per_eV_per_atom": 1.24, "dimensions_of_bonding": 3, "is_polar": false, "nearest_neighbours_Å": {"V–V": 2.56, "V–Os": 2.59}, "neighbours": {"V1": "12 V (6 at 2.57 to 2.59 and 6 at 2.96 to 3.00 Å) and 2 Os at 2.59 Å", "V2": "13 V (8 at 2.56 to 2.59 and 5 at 2.95 to 2.99 Å) and 1 Os at 3.01 Å", "Os": "12 V (8 at 2.59 and 4 at 3.01 Å) and 2 Os at 2.96 Å"}, "lowest_mixture_of_other_formulas": [{"formula": "V7Os", "space_group": "I4/mmm", "share_of_atoms": 0.889, "formation_energy_eV_per_atom": -0.231, "structure_is_from": "Alexandria"}, {"formula": "V", "share_of_atoms": 0.111}], "energy_above_that_mixture_meV_per_atom": 13}, "structure": {"cell": {"a": 8.971, "c": 2.965}, "sites": [["V", "8h", 0.3327, 0.3327, 0], ["V", "8i", 0.3355, 0, 0], ["Os", "2a", 0, 0, 0]], "relaxed_in": "r²SCAN", "before_relaxation": {"source": "a calculated one from the Open Quantum Materials Database", "space_group": "I4/mmm", "cell": {"a": 8.969, "c": 2.963}, "sites": [["V", "8h", 0.3324, 0.3324, 0], ["V", "8i", 0.3349, 0, 0], ["Os", "2a", 0, 0, 0]]}}, "notes_on_the_results": {"notes": ["The relaxed crystal is itself among the listed phases, one from OQMD.", "This is the lowest state found from nine collinear starts. The list's distances and energies, per magnetic atom, are from rougher runs with fewer k-points, on the structure relaxed from parallel spins. With the two compared states relaxed and with the full k-points, the lowest of them loses its moments. The atoms that count as magnetic here are half of the V."]}, "run_times": {"relaxation_and_ground_state": ["The learned potential PET-OMat, first guess at the structure, which DFT may not use (9 atoms): 8 s on 4 vCPUs (Intel Xeon).", "r²SCAN single point, 18 runs: from 5 s (9 atoms, 81 k-points, spin-polarised) to 56 s (9 atoms, 768 k-points, spin-polarised) on 4 vCPUs, summing to 5.9 min.", "r²SCAN single point, 4 runs (spin-polarised, light settings): from 14 s (9 atoms, 375 k-points) to 2.6 min (18 atoms, 160 k-points) on 16 vCPUs (Intel Xeon), summing to 4.2 min.", "r²SCAN relaxation (9 atoms, 375 k-points, 6 steps): 15 s on 4 vCPUs (Intel Xeon).", "r²SCAN single point with band energies (9 atoms, 375 k-points, bands at 230 k-points): 10 s on 16 vCPUs (Intel Xeon).", "r²SCAN single point with density of states (9 atoms, 192 k-points, 1,536-point k-mesh for the density of states): 8 s on 4 vCPUs (AMD EPYC).", "r²SCAN+SOC single point with density of states (9 atoms, 192 k-points, 1,536-point k-mesh for the density of states): 24 s on 16 vCPUs (Intel Xeon).", "Together these used 1.7 vCPU-hours."]}}